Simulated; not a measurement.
{"formula": "LuTiSi", "space_group": "P4/nmm", "property": "surface energy and work function", "of": {"face": "(1 0 1)", "terminations": ["Lu, with Lu at 0.69 Å beneath it as cut", "Ti, with 2 Si at 0.87 Å beneath it as cut"]}, "method": {"name": "r²SCAN on a slab", "program": "dft", "known_error": "In our r²SCAN tests on four faces of Fe and Ni, work functions were 0.25 to 1.0 eV too low, and Fe's mean surface energy matched measurement; other magnets' are untested."}, "notes": ["The slab was started in the crystal's magnetic order, and no other was tried at the face.", "The surface stress is rough: in our test on one face of a metal, it went from 0.8 to 1.9 N/m with the mesh and the thickness.", "The moments are sizes, for each element's outermost atoms, however deep those lie. Each is within a sphere whose radius is about 0.4 of its atom's shortest bond, so a change in that bond at the face changes the value by that alone.", "The slab's two sides differ, so its energy and stress are their means, and any pair of numbers is in the order of the terminations.", "The slab is bare and stoichiometric. A learned potential (PET-OMat) chose its cut and starting positions, from which r²SCAN relaxed it, with its middle held. A reconstruction may have been missed, and no other thickness was tried.", "The remaining notes are on the crystal's structure and ground state.", "r²SCAN can give a metal moments that are too large, or that the real one lacks, and can choose the wrong order."], "values": {"mean_surface_energy_J_per_m2": 1.94, "work_function_eV": [3.33, 3.6], "mean_tensile_surface_stress_averaged_over_directions_N_per_m": 0.6, "outer_atoms_move_out_from_slab_middle_A": [{"Lu": -0.11}, {"Ti": -0.17}], "moment_within_spheres_of_topmost_atoms_μB": [{"Ti": 0.78}, {"Ti": 0.94}], "their_moment_within_spheres_in_the_crystal_μB": [{"Ti": 0.65}, {"Ti": 0.65}]}, "structure": {"origin_choice": 2, "cell": {"a": 3.96, "c": 7.437}, "sites": [["Lu", "2c", 0.25, 0.25, 0.3481], ["Ti", "2a", 0.75, 0.25, 0], ["Si", "2c", 0.25, 0.25, 0.753]], "relaxed_in": "r²SCAN", "starting_structure": "a calculated one from the Materials Project", "slab": {"atoms": 18, "thickness_A": 10.5, "surface_cell": {"a": 3.96, "b": 8.43, "gamma": 90.0}}}, "ground_state": {"method": "r²SCAN", "program": "dft", "energy_above_hull_meV_per_atom": 0, "magnetic_order": "ferromagnetic"}, "notes_on_the_results": {"notes": ["The cut breaks 15.0 Lu–Si (2.90 to 3.01 Å), 12.0 Lu–Ti (3.26 Å), 6.0 Lu–Lu (3.60 Å), 6.0 Ti–Si (2.70 Å) and 6.0 Ti–Ti (2.80 Å) bonds per nm², for the two new faces together.", "Another cut of this face gives 1.92 J/m²."]}, "run_times": {"this_property": ["The learned potential PET-OMat, first guess at the structure, which DFT may not use (6 atoms): 10 s on 4 vCPUs (AMD EPYC).", "The learned potential PET-OMat, screening and relaxations of candidate slabs, 3 runs (at most 96 atoms): from 29 s (1 face) to 94 s (12 faces) on 16 vCPUs (AMD EPYC), summing to 2.6 min.", "r²SCAN relaxation in a fixed cell, 5 runs (spin-polarised, cell with vacuum): from 10 s (12 atoms, 100 k-points, 4 steps) to 2.8 min (18 atoms, 50 k-points, 5 steps) on 16 vCPUs, summing to 4.6 min.", "r²SCAN single point, 7 runs (spin-polarised): from 19 s (12 atoms, 196 k-points, cell with vacuum) to 3.2 min (18 atoms, 98 k-points, cell with vacuum) on 16 vCPUs, summing to 7.2 min.", "Together these used 3.9 vCPU-hours.", "These runs were for 4 cuts of its faces together."]}}